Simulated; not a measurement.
{"formula": "ZnGa2O4", "space_group": "Fd-3m", "property": "surface energy and band edges", "of": {"face": "(1 1 1)", "termination": "half a plane of Ga, with Zn at 0.60 Å beneath it as cut"}, "method": {"name": "r²SCAN on a slab, with HSE06 for the band edges that are marked so", "program": "dft", "known_error": "In our tests on ten faces, ionisation energies were on average 0.4 eV off in HSE06 and 0.8 in r²SCAN, and up to 1.1 and 1.7 too low (MgO), and seven faces' affinities 0.3 and 0.4 eV off on average, and up to 0.9 and 1.2; the surface energy is untested."}, "notes": ["The band edges are the crystal's own, and leave out the face's states in the gap.", "The cut leaves half of one plane on each side, and a face that ends in a whole plane can have very different values.", "The cut breaks 10.0 Ga–O (1.99 Å) and 6.7 Zn–O (1.97 Å) bonds per nm², for the two new faces together.", "The slab is bare and stoichiometric. A learned potential (PET-OMat) chose its cut and starting positions, from which r²SCAN relaxed it, with its middle held. A reconstruction may have been missed.", "The remaining notes are on the crystal's structure and ground state.", "The gap in r²SCAN is typically 20 to 30% too narrow, by our tests."], "caution": "The crystal's structure or ground state is in some doubt; see the notes after the results.", "structure": {"origin_choice": 2, "cell": {"a": 8.328}, "sites": [["Zn", "8a", 0.125, 0.125, 0.125], ["Ga", "16d", 0.5, 0.5, 0.5], ["O", "32e", 0.2616, 0.2616, 0.2616]], "relaxed_in": "r²SCAN", "starting_structure": "a calculated one from the Materials Project", "slab": {"atoms": 140, "thickness_A": 24.0, "surface_cell": {"a": 5.89, "b": 10.2, "gamma": 90.0}}}, "values": {"surface_energy_J_per_m2": 2.11, "ionisation_energy_eV": 5.51, "electron_affinity_eV": 2.27, "ionisation_energy_hse06_eV": 6.04, "electron_affinity_hse06_eV": 1.63, "gap_at_face_eV": 0.34, "filled_surface_states_above_valence_top_eV": 0.71, "empty_surface_states_below_conduction_bottom_eV": 2.18, "tensile_surface_stress_averaged_over_directions_N_per_m": -2.6, "outer_atoms_move_out_from_slab_middle_A": {"Ga": -0.25}}, "ground_state": {"method": "r²SCAN", "program": "dft", "energy_above_hull_meV_per_atom": 0, "magnetic_order": "none"}, "notes_on_the_results": {"notes": ["The remaining notes are on the crystal's structure and ground state.", "Learned potentials relaxed some other structures of this formula and put them higher, and DFT didn't calculate them, so one may still be lower."]}, "run_times": {"this_property": ["The learned potential PET-OMat, first guess at the structure, which DFT may not use (14 atoms): 12 s on 4 vCPUs (Intel Xeon).", "The learned potential PET-OMat, screening and relaxations of candidate slabs, 3 runs (at most 128 atoms): from 1.8 min (1 face) to 4.2 min (8 faces) on 16 vCPUs (Intel Xeon), summing to 7.9 min.", "r²SCAN relaxation in a fixed cell, 6 runs (cell with vacuum): from 69 s (56 atoms, 6 k-points, 5 steps) to 8.1 min (140 atoms, 12 k-points, 4 steps) on 16 vCPUs (AMD EPYC), summing to 29 min.", "r²SCAN single point, 8 runs (cell with vacuum): from 28 s (56 atoms, 12 k-points) to 3.1 min (140 atoms, 9 k-points) on 16 vCPUs (AMD EPYC), summing to 11 min.", "r²SCAN single point, 4 runs: from 6 s (28 atoms, 54 k-points) to 78 s (56 atoms, 6 k-points, cell with vacuum) on 4 vCPUs (AMD EPYC), summing to 1.9 min.", "r²SCAN single point with band energies, 3 runs (cell with vacuum): from 4.2 min (84 atoms, 12 k-points, bands at 22 k-points) to 20 min (140 atoms, 9 k-points, bands at 16 k-points) on 16 vCPUs, summing to 40 min.", "r²SCAN single point with band energies (14 atoms, 4×4×4 k-mesh, bands at 1 k-point): 2 s on 4 vCPUs (AMD EPYC).", "HSE06 single point with band energies (14 atoms, 4×4×4 k-mesh, bands at 1 k-point): 53 s on 16 vCPUs (AMD EPYC).", "HSE06 single point, 3 runs (cell with vacuum): from 13 min (56 atoms, 6 k-points) to 57 min (84 atoms, 6 k-points) on 16 vCPUs (AMD EPYC), summing to 2.0 h.", "Together these used 56 vCPU-hours.", "These runs were for 3 cuts of its faces together."]}}